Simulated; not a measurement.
{"formula": "Ag3Bi3AlS8", "space_group": "R-3m", "property": "optical response and colour of a metal", "method": {"name": "r²SCAN", "program": "dft", "known_error": "In our tests on 21 metals, its reflectance near 633 nm missed the measured one by 4 percentage points in the median, but by 19 to 28 in copper, TiN and AuAl₂, and in an earlier test by 38 in VN."}, "notes": ["The spectrum is that of independent particles, without local fields or spin–orbit coupling. The free electrons' damping isn't calculated, but taken as 0.1 eV. The transitions between bands are smeared by 0.1 eV, and their lifetimes, which would smooth peaks and dips, are left out.", "A reflectance is a flat surface's at normal incidence, and the colour is that of its mirror reflection in daylight. They and ε are means over polarisations. The film is free-standing and has that mean ε, and the sunlight is AM1.5G. The sphere is far smaller than the wavelength, and a value for a range is a mean over photon energy.", "r²SCAN puts the filled d bands of Ag too high, so any transitions from them begin too low, in a true metal by some tenths of an eV.", "The lowest plasmon is taken as the first energy at which ε₁ rises through zero with an ε₂ under 2, or under 5 if that zero is sharp. The strongest peak of energy loss can lie far higher. Over 8 eV ε₁ often grazes zero, so the plasmon can be many eV wide, and another zero could have counted. Its energy hasn't been tested against measurement."], "values": {"unscreened_plasma_energy_of_free_electrons_eV": 2.56, "least_unscreened_plasma_energy_over_polarisations_eV": 2.23, "polarisation_of_plasmon_and_onset": "across c", "lowest_plasmon_eV": 17.17, "interband_onset_eV": null, "reflectance_percent": {"450 nm": 48, "550 nm": 42, "633 nm": 38, "650 nm": 37}, "permittivity_at_633_nm": {"ε1": 17, "ε2": 4.3}, "interband_ε2": {"0.5 eV": 9.4, "0.75 eV": 7.1, "1 eV": 3.1, "1.25 eV": 1.9, "1.5 eV": 0.77, "2 eV": 5.0, "3 eV": 20, "5 eV": 5.6}, "colour_CIELAB": {"L*": 70, "a*": 1, "b*": -7, "C*": 7}, "sunlight_absorbed_by_an_opaque_piece_percent": 63, "daylight_through_a_10_nm_film_percent": 34, "width_of_hyperbolic_range_eV": 0.0, "absorption_of_a_small_sphere_in_water_um2_per_um3": {"400 to 700 nm": 5.9, "700 to 1350 nm": 3.8}, "mean_interband_ε2_from_800_to_2500_nm": 4.0}, "structure": {"cell": {"a": 7.823, "c": 18.913}, "sites": [["Ag", "9d", 0.5, 0, 0.5], ["Bi", "9e", 0.5, 0, 0], ["Al", "3a", 0, 0, 0], ["S", "6c", 0, 0, 0.2467], ["S", "18h", 0.1474, 0.8526, 0.0778]], "relaxed_in": "r²SCAN", "starting_structure": "a calculated one from the Alexandria database"}, "ground_state": {"method": "r²SCAN", "program": "dft", "energy_above_hull_meV_per_atom": 58, "magnetic_order": "none"}, "notes_on_the_results": {"notes": ["The free electrons' plasma energy is 2.56 eV (2.7 across c and 2.2 along c). The plasmon is given for light polarised across c, where the crystal conducts best. That polarisation's ε₁ first rises through zero at 0.99 eV, but with an ε₂ of 4.5 that is too damped to count as a plasmon. With such a loss a zero counts only if its width is under a fifth of its energy, and this one's width is 0.33 eV. The lowest zero that is sharp, or has little loss, is the plasmon at 17.17 eV.", "Up to 8 eV, the mean ε₂ of the transitions between bands has local peaks of 21 at 2.9 eV and 5.4 at 7.0 eV. For light polarised across c, the ε₂ of the transitions between bands is already over 1 at 0.3 eV, the lowest energy that is looked at, so no onset is given. But it falls under 1 higher up. Counting only energies below 5 eV, it stays there longest from 1.37 eV, and that stretch ends at 1.57 eV. A clear window, in which it stays under 1 just above the plasmon, is looked for only where the plasmon lies under 5 eV.", "At 633 nm, depending on the polarisation, it reflects 40% across c and 34% along c, a contrast of 6 points.", "Between 0.5 and 5 eV, a small sphere of it in water absorbs with its most prominent peak at 0.93 eV, where its cross-section for each volume is 12 μm² per μm³ and ε is −1.7 + 5.6i for the polarisation that absorbs most. By 5 eV that cross-section has risen further, to 85. The sphere's plasmon needs ε₁ near −3.5 and a small ε₂.", "From 5.68 eV to 6.05 eV, ε₁ is negative for one polarisation and positive for another, and that is the widest of several such stretches. But to count as hyperbolic it has to be larger in size than ε₂ in both, and no such range is 0.05 eV wide. Within that stretch it comes nearest at 6.02 eV, where ε is −0.10 + 4.2i across c and 0.14 + 4.6i along c.", "The remaining notes are on the crystal's structure and ground state.", "The ground state's Fermi level lies about 0.4 eV below a gap of about 1.0 eV, with 1 hole between them for every 15 atoms."]}, "run_times": {"this_property": ["r²SCAN single point with independent-particle optics (15 atoms, 6×6×6 k-mesh, 171 bands, k·p interpolation between the k-points): 1.9 min on 4 vCPUs (AMD EPYC)."]}}